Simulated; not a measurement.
{"formula": "Ca2Hf3O8", "space_group": "C2/m", "property": "Bader charges", "method": {"name": "r²SCAN, with Bader's analysis of the density", "program": "our DFT code", "known_error": "In our tests on over 100 crystals, our DFT code's and VASP's mean charges of an element differed by 0.01 e in the median, and by about 0.3 e at most, in perchlorates, where our DFT code's match a calculation with all the electrons."}, "notes": ["A Bader charge is not an oxidation state: in a salt it's usually smaller, and in an alloy it also counts how the atoms share the space.", "Our own script averages the atoms' charges, and gives any maximum of the density on a bond between two like atoms of a non-metal or metalloid to those atoms.", "The values leave out spin–orbit coupling.", "The remaining notes are on the crystal's structure and ground state.", "The gap in r²SCAN is typically 20 to 30% too narrow, by our tests."], "caution": "The crystal's structure or ground state is in some doubt; see the notes after the results.", "structure": {"cell": {"a": 11.298, "b": 6.449, "c": 5.379, "beta": 110.98}, "sites": [["Ca", "4i", 0.2796, 0, 0.8479], ["Hf", "2a", 0, 0, 0], ["Hf", "4h", 0, 0.2639, 0.5], ["O", "4i", 0.1012, 0, 0.4127], ["O", "4i", 0.396, 0, 0.5654], ["O", "8j", 0.1099, 0.2192, 0.8969]], "relaxed_in": "r²SCAN", "starting_structure": "a calculated one, made by putting other elements into a structure from the Materials Project or the Crystallography Open Database and relaxing it with the learned potential PET-OMat"}, "values": {"mean_charges_e": {"Ca": 1.64, "Hf": 2.65, "O": -1.4}, "mean_basin_volumes_Å3": {"Ca": 12.8, "Hf": 10.1, "O": 15.9}}, "ground_state": {"method": "r²SCAN", "program": "our DFT code", "energy_above_hull_meV_per_atom": 62, "magnetic_order": "none"}, "notes_on_the_results": {"notes": ["The remaining notes are on the crystal's structure and ground state.", "Learned potentials relaxed some other structures of this formula and put them higher, and DFT didn't calculate them, so one may still be lower."]}, "run_times": {"this_property": ["Our DFT code, r²SCAN single point with Bader charges (13 atoms, 216 k-points): 16 s on 4 vCPUs (AMD EPYC)."]}}